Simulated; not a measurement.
{"series": "Competing phases: rutile TiO₂ with 1 M for Ti and 1 Cl for O in 16 formula units, in the lowest arrangement found, stress-free", "what_changes": "M", "about": "These values are gathered from the members' own records, and the series may have further members that aren't given here. A pair of members is compared in the methods that have both. The methods disagree on it if two put it in opposite orders, each by more than any stated margin, and it's otherwise too close to tell if one is within that margin. Signs are counted likewise. A percentage is null where the mean size is within the margin. Agreement between methods doesn't show that they're right.", "quantities": [{"quantity": "the anatase phase's energy over the rutile one's, in meV per formula unit", "methods_and_checks": ["DFT in VASP at 0 K, in small ordered cells, from structures that the learned potential PET-MAD proposed. Each functional has its own relaxations, but for HSE06, which is on the r²SCAN+rVV10 structures. Of the checks against measurements that bear on such cells, r²SCAN+rVV10 passed none and missed 1, as the members' records say. A doped cell is one arrangement in one shape of cell, either of which can decide the sign of a change. Every method here puts undoped anatase, brookite and α-PbO₂-type TiO₂ below rutile, though all three are measured to lie above it."], "members": [{"member": "Al", "r²SCAN+rVV10": 29.6, "PBEsol": -22.8, "LDA": 2.2, "HSE06": -50.1}, {"member": "Ga", "r²SCAN+rVV10": 28.5, "PBEsol": -27.0, "LDA": -1.3, "HSE06": -54.5}, {"member": "In", "r²SCAN+rVV10": 42.3, "PBEsol": -14.2, "LDA": 10.2, "HSE06": -38.0}, {"member": "La", "note": "The anatase cell ends in another form in PBEsol than in r²SCAN+rVV10 and the LDA, so their values are for different structures, in which some distances differ by about 2.9 Å or more, even at one volume. HSE06's energy for the anatase cell isn't for the form that r²SCAN+rVV10 kept, but for another of that functional's relaxed forms, which HSE06 puts 24 meV per formula unit lower.", "r²SCAN+rVV10": 38.8, "PBEsol": -15.1, "LDA": 6.5, "HSE06": -55.3}, {"member": "Sc", "r²SCAN+rVV10": 29.4, "PBEsol": -26.9, "LDA": -4.7, "HSE06": -48.0}, {"member": "Y", "note": "The rutile cell ends in another form in PBEsol than in r²SCAN+rVV10 and the LDA, so their values are for different structures, in which some distances differ by about 0.8 Å or more, even at one volume. HSE06's energy for the rutile cell isn't for the form that r²SCAN+rVV10 kept, but for another of that functional's relaxed forms, which HSE06 puts 5 meV per formula unit lower.", "r²SCAN+rVV10": 39.6, "PBEsol": -19.0, "LDA": 6.3, "HSE06": -39.5}], "agreement": {"margin": 1.5, "all methods": {"on_each_member's_sign": {"agree": 0, "disagree": 6}, "on_each_pair's_order": {"agree": 6, "disagree": 5, "too_close_to_tell": 4}}, "PBEsol against r²SCAN+rVV10": {"on_each_member's_sign": {"agree": 0, "disagree": 6}, "on_each_pair's_order": {"agree": 10, "disagree": 0, "too_close_to_tell": 5}, "mean_difference": -55.5, "mean_absolute_difference_as_percent_of_the_mean_size": 160.0, "mean_absolute_difference_in_changes_between_members_as_percent_of_their_mean_size": 36.4}, "LDA against r²SCAN+rVV10": {"on_each_member's_sign": {"agree": 4, "disagree": 1, "too_close_to_tell": 1}, "on_each_pair's_order": {"agree": 11, "disagree": 0, "too_close_to_tell": 4}, "mean_difference": -31.5, "mean_absolute_difference_as_percent_of_the_mean_size": 90.8, "mean_absolute_difference_in_changes_between_members_as_percent_of_their_mean_size": 40.6}, "HSE06 against r²SCAN+rVV10": {"on_each_member's_sign": {"agree": 0, "disagree": 6}, "on_each_pair's_order": {"agree": 7, "disagree": 2, "too_close_to_tell": 6}, "mean_difference": -82.3, "mean_absolute_difference_as_percent_of_the_mean_size": 237.1, "mean_absolute_difference_in_changes_between_members_as_percent_of_their_mean_size": 88.1}}}, {"quantity": "the α-PbO₂-type phase's energy over the rutile one's, in meV per formula unit", "methods_and_checks": ["DFT in VASP at 0 K, in small ordered cells, from structures that the learned potential PET-MAD proposed. Each functional has its own relaxations, but for HSE06, which is on the r²SCAN+rVV10 structures. Of the checks against measurements that bear on such cells, r²SCAN+rVV10 passed none and missed 1, as the members' records say. A doped cell is one arrangement in one shape of cell, either of which can decide the sign of a change. Every method here puts undoped anatase, brookite and α-PbO₂-type TiO₂ below rutile, though all three are measured to lie above it."], "members": [{"member": "Al", "r²SCAN+rVV10": -2.4, "PBEsol": 2.6, "LDA": -5.4, "HSE06": 17.0}, {"member": "Ga", "r²SCAN+rVV10": -5.7, "PBEsol": -1.0, "LDA": -10.6, "HSE06": 17.0}, {"member": "In", "r²SCAN+rVV10": -7.4, "PBEsol": -3.1, "LDA": -11.7, "HSE06": 13.7}, {"member": "La", "note": "The α-PbO₂-type cell is partly rebuilt, since its framework has 3 bonds that the ideal phase lacks.", "r²SCAN+rVV10": -43.2, "PBEsol": -30.7, "LDA": -47.2, "HSE06": -15.4}, {"member": "Sc", "r²SCAN+rVV10": -4.2, "PBEsol": 0.0, "LDA": -10.1, "HSE06": 18.9}, {"member": "Y", "note": "The rutile cell ends in another form in PBEsol than in r²SCAN+rVV10 and the LDA, so their values are for different structures, in which some distances differ by about 0.8 Å or more, even at one volume. The α-PbO₂-type cell is partly rebuilt, since its framework has 3 bonds that the ideal phase lacks. HSE06's energy for the rutile cell isn't for the form that r²SCAN+rVV10 kept, but for another of that functional's relaxed forms, which HSE06 puts 5 meV per formula unit lower.", "r²SCAN+rVV10": -22.5, "PBEsol": -17.3, "LDA": -26.9, "HSE06": 2.2}], "agreement": {"margin": 1.5, "all methods": {"on_each_member's_sign": {"agree": 1, "disagree": 5}, "on_each_pair's_order": {"agree": 11, "disagree": 1, "too_close_to_tell": 3}}, "PBEsol against r²SCAN+rVV10": {"on_each_member's_sign": {"agree": 3, "disagree": 1, "too_close_to_tell": 2}, "on_each_pair's_order": {"agree": 14, "disagree": 0, "too_close_to_tell": 1}, "mean_difference": 5.98, "mean_absolute_difference_as_percent_of_the_mean_size": 42.0, "mean_absolute_difference_in_changes_between_members_as_percent_of_their_mean_size": 17.1}, "LDA against r²SCAN+rVV10": {"on_each_member's_sign": {"agree": 6, "disagree": 0}, "on_each_pair's_order": {"agree": 13, "disagree": 0, "too_close_to_tell": 2}, "mean_difference": -4.42, "mean_absolute_difference_as_percent_of_the_mean_size": 31.0, "mean_absolute_difference_in_changes_between_members_as_percent_of_their_mean_size": 6.6}, "HSE06 against r²SCAN+rVV10": {"on_each_member's_sign": {"agree": 1, "disagree": 5}, "on_each_pair's_order": {"agree": 12, "disagree": 1, "too_close_to_tell": 2}, "mean_difference": 23.1, "mean_absolute_difference_as_percent_of_the_mean_size": 162.5, "mean_absolute_difference_in_changes_between_members_as_percent_of_their_mean_size": 20.4}}}]}